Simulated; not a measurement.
{"material": "amorphous Ta₉₁Hf₉ oxide", "family": "amorphous high-κ oxides", "design": {"base": "Ta", "second": "Hf", "second_percent": 9, "third": null, "third_percent": 0, "fourth": null, "fourth_percent": 0, "nitrogen": 0}, "nominal_atomic_percent": {"Hf": 2.6, "O": 71.06, "Ta": 26.34}, "method": "One cell of this glass, which learned potentials quenched from the melt and DFT then relaxed. One cell's values scatter about the glass's. Springs kept the hot anions from pairing. So fast a quench leaves more disorder than a real glass has, and the composition may really crystallise or unmix. VASP then calculated the cells in r²SCAN+rVV10 at one k-point, without spin. A cell counts as relaxed if no force is over 0.15 eV/Å. A learned potential proposes how the ions follow a strain or a field, and directions in which it slides are pinned. That can leave one cell's modulus a fifth too high. The moduli are Voigt's averages, an upper bound. Neighbours are counted within 1.32 times the cation's usual distance to its three nearest anions, and their means are over the cations. The mean bond length averages each kind of bond's median. The formation energy is from the elements' crystals and molecules, whose runs had their own cutoff and k-meshes, with no correction. The electrons' responses are plain r²SCAN's. The spectrum is of independent electrons on a finer mesh, with the empty bands raised by HSE06's shift. Tauc's line is fitted where α is 30,000 to 200,000 per cm, and no gap is given where it ends well below the cells' lowest transitions. The index is at 633 nm, from ε∞ in a finite field, with that spectrum's dispersion.", "check_against_measurements": {"summary": "Against measurements on dense films and bulk glasses of oxides and oxynitrides, this method's mean error, and its root-mean-square error in a change, were: density 1% low and 5% (45 cases); Young's modulus 18% low and 21% (29 cases); index 1% high and 3% (34 cases); dielectric constant κ 3% low and 37% (76 cases); Tauc gap 13% low and 23% (31 cases, and 1 with no value). Over amorphous materials of all sorts, they were 1% high and 2% for 50 bond lengths, and 1% high and 13% for 53 coordination numbers. No formation energy or thermal conductivity was compared.", "properties": {"density": {"bar": "met", "least_change_taken_as_resolved": "12%"}, "Young's modulus": {"bar": "missed, with an error in a change of 21% (23% among films), against a bar of 11% and 64% for predicting no change", "least_change_taken_as_resolved": "26%"}, "refractive index": {"bar": "missed, with an error in a change of 4.1% among films, against a bar of 3.5% and 19% for predicting no change", "least_change_taken_as_resolved": "7%"}, "dielectric constant κ": {"bar": "missed, with an error in a change of 37% (45% among films), against a bar of 15% and 90% for predicting no change", "least_change_taken_as_resolved": "57%"}, "Tauc gap": {"bar": "missed, with an error in a change of 23%, against a bar of 9% and 39% for predicting no change", "least_change_taken_as_resolved": "26%"}, "mean bond length": {"bar": "missed, with an error in a change of 2.7% among films, against a bar of 2% and 22% for predicting no change", "least_change_taken_as_resolved": "4%"}, "mean coordination number": {"bar": "missed, with an error in a change of 13% (15% among films), against a bar of 10% and 69% for predicting no change", "least_change_taken_as_resolved": "17%"}}}, "atoms_in_the_cell": {"Hf": 3, "O": 71, "Ta": 26}, "density_g_per_cm3": 7.69, "youngs_modulus_gpa": 83.578, "mean_coordination": 5.724, "mean_bond_length_angstrom": 1.98, "formation_energy_ev_per_atom": -3.08, "bulk_modulus_gpa": 68.831, "shear_modulus_gpa": 32.204, "failures": [], "structure_from_the_learned_potential": {"cubic_cell_side_angstrom": 11.172, "positions_angstrom": {"Hf": [[4.534, 6.302, 2.281], [2.13, 5.267, 4.387], [4.09, 6.441, 9.804]], "O": [[5.199, 9.015, 7.345], [2.191, 1.24, 8.149], [3.265, 7.319, 8.066], [8.181, 2.683, 4.668], [0.715, 6.354, 3.178], [2.376, 3.194, 4.586], [6.278, 1.754, 3.427], [3.827, 6.41, 4.16], [5.057, 10.546, 3.653], [9.417, 7.557, 2.645], [0.36, 2.042, 6.176], [1.64, 3.796, 7.417], [5.887, 4.153, 5.073], [0.496, 4.694, 0.739], [6.099, 7.49, 2.894], [3.44, 5.257, 6.194], [8.505, 6.904, 7.451], [0.505, 10.485, 6.588], [11.158, 4.806, 5.246], [4.284, 2.768, 6.892], [2.993, 7.644, 1.773], [2.712, 5.074, 2.297], [9.837, 7.766, 9.923], [8.115, 5.557, 4.257], [9.17, 3.825, 10.225], [10.832, 5.333, 8.146], [9.427, 3.091, 7.564], [2.405, 5.887, 10.863], [4.318, 11.032, 8.382], [8.949, 0.485, 5.815], [0.266, 0.39, 11.019], [1.807, 7.015, 5.578], [7.167, 8.33, 5.446], [6.348, 10.161, 9.899], [1.821, 10.044, 9.16], [6.925, 1.366, 8.443], [10.399, 7.383, 5.264], [6.934, 3.945, 7.704], [10.003, 2.234, 1.177], [9.245, 5.995, 0.6], [8.966, 1.24, 9.846], [7.754, 0.577, 1.198], [7.472, 10.555, 3.595], [0.219, 8.176, 7.515], [2.865, 0.147, 2.929], [9.571, 9.905, 0.767], [2.737, 9.217, 6.44], [10.626, 9.821, 4.491], [7.63, 9.579, 7.757], [7.598, 8.125, 0.359], [5.602, 4.551, 2.453], [9.979, 4.564, 2.812], [6.208, 7.394, 9.207], [0.233, 1.147, 3.686], [7.705, 3.691, 1.676], [5.296, 1.694, 1.021], [3.202, 0.366, 11.103], [4.596, 4.93, 8.695], [4.206, 4.145, 0.222], [4.539, 8.629, 4.891], [1.841, 2.71, 10.265], [1.87, 9.205, 4.093], [5.62, 9.793, 1.309], [2.698, 0.741, 5.33], [2.072, 2.564, 1.79], [5.573, 6.48, 6.612], [0.285, 7.857, 0.794], [6.157, 0.346, 6.107], [4.064, 8.606, 10.034], [5.154, 6.825, 0.358], [6.667, 3.41, 10.287]], "Ta": [[10.745, 0.32, 5.363], [6.225, 10.877, 8.095], [1.517, 6.651, 1.399], [1.859, 0.649, 10.051], [0.616, 8.696, 5.633], [11.018, 3.864, 6.851], [9.6, 0.653, 0.29], [3.705, 7.194, 6.12], [3.313, 10.229, 4.537], [9.664, 4.225, 0.939], [6.815, 7.87, 7.462], [1.969, 1.691, 3.408], [6.158, 0.322, 2.02], [2.248, 3.891, 0.405], [5.273, 4.44, 6.987], [5.931, 8.669, 10.954], [9.483, 8.016, 0.712], [9.917, 6.219, 3.836], [7.349, 0.901, 4.841], [5.906, 3.431, 0.762], [6.263, 8.927, 4.007], [2.498, 2.24, 6.699], [7.17, 4.02, 3.764], [8.11, 2.881, 8.957], [3.352, 9.39, 8.386], [10.158, 7.058, 8.277]]}}, "structure_relaxed_by_dft": {"cubic_cell_side_angstrom": 11.125, "positions_angstrom": {"Hf": [[4.55, 6.273, 2.278], [2.143, 5.246, 4.386], [4.085, 6.382, 9.74]], "O": [[5.131, 8.904, 7.28], [2.158, 1.239, 8.146], [3.238, 7.256, 8.02], [8.219, 2.662, 4.596], [0.69, 6.329, 3.182], [2.358, 3.18, 4.573], [6.247, 1.77, 3.402], [3.837, 6.389, 4.149], [5.081, 10.538, 3.645], [9.361, 7.531, 2.664], [0.368, 2.033, 6.123], [1.653, 3.786, 7.37], [5.947, 4.098, 5.034], [0.464, 4.692, 0.798], [6.131, 7.418, 2.874], [3.447, 5.208, 6.145], [8.476, 6.865, 7.455], [0.541, 10.472, 6.524], [11.094, 4.797, 5.208], [4.282, 2.704, 6.835], [3.009, 7.647, 1.816], [2.705, 5.071, 2.293], [9.874, 7.714, 9.889], [8.071, 5.628, 4.402], [9.102, 3.824, 10.198], [10.82, 5.322, 8.114], [9.416, 3.048, 7.549], [2.358, 5.908, 10.826], [4.255, 10.956, 8.287], [8.883, 0.469, 5.821], [0.279, 0.396, 11.041], [1.825, 6.988, 5.559], [7.135, 8.321, 5.424], [6.246, 10.132, 9.853], [1.764, 9.996, 9.141], [6.911, 1.335, 8.377], [10.34, 7.348, 5.358], [6.914, 3.915, 7.672], [9.949, 2.237, 1.208], [9.196, 5.988, 0.617], [8.959, 1.225, 9.791], [7.664, 0.654, 1.147], [7.483, 10.544, 3.555], [0.322, 8.192, 7.516], [2.888, 0.136, 2.881], [9.483, 9.876, 0.786], [2.738, 9.174, 6.377], [10.547, 9.758, 4.472], [7.579, 9.518, 7.735], [7.582, 8.098, 0.256], [5.611, 4.534, 2.467], [9.746, 4.545, 2.859], [6.12, 7.317, 9.152], [0.225, 1.124, 3.635], [7.66, 3.689, 1.637], [5.138, 1.714, 1.053], [3.228, 0.306, 11.058], [4.592, 4.884, 8.623], [4.181, 4.216, 0.213], [4.543, 8.596, 4.808], [1.827, 2.705, 10.247], [1.853, 9.153, 4.046], [5.641, 9.71, 1.362], [2.697, 0.728, 5.286], [2.081, 2.577, 1.788], [5.573, 6.421, 6.534], [0.295, 7.896, 0.83], [6.101, 0.308, 6.062], [4.018, 8.563, 9.996], [5.126, 6.8, 0.36], [6.613, 3.302, 10.253]], "Ta": [[10.67, 0.317, 5.311], [6.17, 10.812, 8.029], [1.523, 6.676, 1.416], [1.857, 0.64, 10.048], [0.637, 8.661, 5.612], [10.975, 3.853, 6.821], [9.545, 0.648, 0.307], [3.746, 7.193, 6.08], [3.313, 10.175, 4.481], [9.603, 4.195, 0.933], [6.788, 7.796, 7.423], [1.969, 1.671, 3.388], [6.08, 0.363, 1.995], [2.223, 3.918, 0.417], [5.243, 4.38, 6.896], [5.876, 8.629, 10.917], [9.444, 7.969, 0.715], [9.866, 6.206, 3.886], [7.307, 0.907, 4.809], [5.846, 3.421, 0.77], [6.289, 8.901, 3.944], [2.474, 2.203, 6.669], [7.271, 4.056, 3.723], [8.054, 2.854, 8.908], [3.286, 9.32, 8.356], [10.171, 7.057, 8.216]]}}, "run_times": ["melt and quench on the learned potential PET-MAD-S 1.6 (with VASP's single points, to correct its pressure), 6 runs (97 to 100 atoms): 2,884 to 7,068 s each on 4 vCPUs (AMD EPYC, Intel Xeon).", "r²SCAN+rVV10 relaxation in VASP, 6 runs (97 to 100 atoms): 378 to 1,340 s each on 16 vCPUs (AMD EPYC).", "r²SCAN response to a field in VASP, 4 runs (97 to 100 atoms): 1,518 to 2,624 s each on 16 vCPUs (AMD EPYC).", "r²SCAN response to a field in VASP (again, by damped steps, as the Born charges had missed their sum rule) (100 atoms): 3,429 s on 16 vCPUs (AMD EPYC).", "r²SCAN+rVV10 force constants in VASP, 4 runs (97 to 100 atoms): 448 to 816 s each on 16 vCPUs (AMD EPYC).", "r²SCAN+rVV10 elastic constants in VASP, with no result: 831 s on 16 vCPUs (Intel Xeon).", "HSE06 levels in VASP, 4 runs (97 to 100 atoms): 226 to 358 s each on 16 vCPUs (AMD EPYC).", "r²SCAN optical spectrum in VASP, 4 runs (97 to 100 atoms): 769 to 919 s each on 16 vCPUs (AMD EPYC).", "r²SCAN+rVV10 elastic constants in VASP, 5 runs (97 to 100 atoms): 601 to 1,476 s each on 16 vCPUs (AMD EPYC)."]}